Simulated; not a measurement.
{"formula": "Cu5S4", "space_group": "I-42m", "property": "electric field gradients and quadrupole couplings", "method": {"name": "r²SCAN", "program": "dft", "known_error": "In our tests on 74 crystals, 83 quadrupole couplings of various elements lay typically 10% from the measured ones, and within 25% four times in five, though small ones can be far off."}, "notes": ["The gradients are for atoms at rest. Vzz is the tensor's principal value of largest size. A coupling is the size of eQVzz/h, for the isotope's tabulated quadrupole moment Q (Stone, IAEA, INDC(NDS)-0833, 2021). A site's number counts its element's sites in the structure's order."], "caution": "Some of these results are doubtful; see the notes after them.", "structure": {"cell": {"a": 5.278, "c": 10.567}, "sites": [["Cu", "2a", 0, 0, 0], ["Cu", "4c", 0, 0.5, 0], ["Cu", "4e", 0, 0, 0.2481], ["S", "8i", 0.2456, 0.2456, 0.373]], "relaxed_in": "r²SCAN", "starting_structure": "a calculated one from the Alexandria database"}, "values": {"sites": {"Cu1": {"Vzz_1e21_V_per_m2": 0.02}, "Cu2": {"Vzz_1e21_V_per_m2": -1.69, "asymmetry": 0.1, "Vzz_axis": "at right angles to c", "isotope": "63Cu", "quadrupole_coupling_size_MHz": 8.99, "highest_NQR_line_MHz": 4.5}, "Cu3": {"Vzz_1e21_V_per_m2": -0.84, "asymmetry": 0.51, "Vzz_axis": "along c", "isotope": "63Cu", "quadrupole_coupling_size_MHz": 4.45, "highest_NQR_line_MHz": 2.32}, "S": {"Vzz_1e21_V_per_m2": 3.5, "asymmetry": 0.03, "isotope": "33S", "quadrupole_coupling_size_MHz": 5.88, "highest_NQR_line_MHz": 2.94}}}, "ground_state": {"method": "r²SCAN", "program": "dft", "energy_above_hull_meV_per_atom": 5, "magnetic_order": "none"}, "notes_on_the_results": {"notes": ["At Cu1, a coarser mesh of k-points changes the gradient by 212%.", "By Löwdin's projections, Cu1's d orbitals hold 9.72 electrons, and dxy + dx²−y² − (dxz + dyz)/2 − dz² is 0.00, with z along the axis of Vzz; Cu2's d orbitals hold 9.66 electrons, and dxy + dx²−y² − (dxz + dyz)/2 − dz² is −0.06, with z along the axis of Vzz; Cu3's d orbitals hold 9.65 electrons, and dxy + dx²−y² − (dxz + dyz)/2 − dz² is −0.03, with z along the axis of Vzz. These counts move charge from anions to cations, so they compare only between sites with like neighbours, and to about 0.03 electron. A positive imbalance makes Vzz more positive, but uneven p orbitals, which aren't counted, often outweigh it.", "At S, a coarser mesh of k-points may change the gradient by up to a quarter, or by 0.04 × 10²¹ V/m² where it is small.", "At Cu1 the asymmetry comes out as 0.00, with Vzz along c, and 63Cu's coupling and highest NQR line as 0.091 and 0.046 MHz. Only Vzz is given as a value, and it shows only that the gradient is near zero, since in a metal so small a one may be mostly the k-mesh's noise."]}, "run_times": {"this_property": ["r²SCAN single point with electric field gradients, 2 runs (9 atoms): 14 s (1,600 k-points) and 26 s (3,200 k-points) on 16 vCPUs (AMD EPYC).", "r²SCAN single point (9 atoms, 600 k-points): 32 s on 4 vCPUs (AMD EPYC).", "Together these used 13 vCPU-minutes."]}}